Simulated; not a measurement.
{"material": "amorphous Zr₀.₇Mg₀.₃O₁.₇ on InGaAs₂", "family": "amorphous insulators on silicon, germanium and other cubic channels", "design": {"channel": "InGaAs2", "host": "Zr", "guest": "Mg", "share": 0.3, "nitrogen": 0}, "what": "one cell of amorphous Zr₀.₇Mg₀.₃O₁.₇", "formula": "Mg12Zr28O68", "method": "Quenched from the melt with the learned potential PET-MAD, which also gave the vibrations, and relaxed with its cell in r²SCAN (our DFT code). The gap with vibrations is from one snapshot, so its difference from the gap at rest is noisy. A gap is at Γ. It passes over one filled level for every 20 anions, and up to as many empty ones that are spread over fewer than ten atoms. The optical permittivity is from r²SCAN in VASP.", "check_against_measurements": {"summary": "This method failed its check, against internal photoemission from one group on 12 channels and photoemission from seven groups on silicon. Between channels, a change in the insulator's conduction edge over the channel's valence edge was 0.68 eV off (root mean square), where 0.5 was allowed and predicting no change gives 0.70. A change of insulator was 0.69 eV off for electrons, against 0.64, and 0.87 for holes, against 0.92. Without silica, both were about twice as far off as predicting no change. Against internal photoemission, the conduction edges of insulators other than silica lay 0.5 eV too low on silicon, on average, and 0.5 eV too high on germanium. Barriers for holes were 0.7 eV too high on average, and Al₂O₃'s and HfO₂'s on silicon 0.9 to 2.3 eV too high. Nine of the alloy channels weren't compared, SiGe among them. The channel's gap, which the barrier for electrons subtracts, is unchecked, as are the density, the permittivity and the bonds.", "properties": {}}, "caveats": ["By our own rule, a cell is partly crystallised if its cations' strongest Bragg peak is over half a perfect crystal's. Glassy ones have 0.15 to 0.4 of it, and some lie between.", "The hybrid's gaps of these glasses can miss those of real films by about 2 eV either way. Silica's is 9.9 eV against a measured 8.9 (Afanas'ev and Stesmans, 2000)."], "quench_ps": 13.8, "partly_crystallised": false, "density_g_cm3": 4.61, "optical_permittivity_zz": 3.971, "gap_ev": {"r2scan": 4.582, "hse06": 5.668, "dielectric_dependent_pbe0": 6.452, "dielectric_dependent_pbe0_with_vibrations": 5.858}, "cations": {"Mg": {"anions_around": 4.5, "median_bond_angstrom": 2.016}, "Zr": {"anions_around": 6.214, "median_bond_angstrom": 2.115}}, "largest_force_left_ev_angstrom": 0.054, "structure_from_learned_potential": {"lattice_angstrom": [[11.251, 0.0, 0.0], [0.0, 11.251, 0.0], [0.0, 0.0, 11.251]], "sites_fractional": [["O", 0.4711, 0.2113, 0.3285], ["O", 0.4387, 0.9655, 0.371], ["O", 0.2031, 0.4331, 0.8936], ["O", 0.6917, 0.1136, 0.7373], ["O", 0.8244, 0.2914, 0.6537], ["O", 0.1644, 0.7491, 0.1257], ["Zr", 0.2794, 0.9634, 0.297], ["Zr", 0.8359, 0.8306, 0.3315], ["Zr", 0.5188, 0.3161, 0.4641], ["O", 0.0905, 0.6591, 0.7837], ["Zr", 0.6692, 0.7283, 0.0946], ["O", 0.6663, 0.1649, 0.4545], ["O", 0.3374, 0.7621, 0.2903], ["Zr", 0.1414, 0.7039, 0.3054], ["Zr", 0.9572, 0.1751, 0.0494], ["O", 0.1166, 0.3441, 0.4632], ["Mg", 0.9383, 0.5568, 0.1874], ["Zr", 0.4433, 0.9885, 0.9959], ["O", 0.8877, 0.5187, 0.5704], ["O", 0.6368, 0.5615, 0.6164], ["Mg", 0.6773, 0.7522, 0.5751], ["Mg", 0.4455, 0.9031, 0.6797], ["Zr", 0.6959, 0.9312, 0.7831], ["O", 0.5151, 0.9821, 0.824], ["O", 0.5887, 0.3869, 0.0917], ["O", 0.2369, 0.3342, 0.2648], ["Zr", 0.3438, 0.7336, 0.1007], ["O", 0.3457, 0.3215, 0.0458], ["O", 0.5148, 0.0841, 0.1415], ["O", 0.5116, 0.7406, 0.5026], ["Mg", 0.3636, 0.2215, 0.191], ["O", 0.7973, 0.5932, 0.0993], ["O", 0.0469, 0.5191, 0.0524], ["O", 0.7161, 0.1689, 0.228], ["Zr", 0.7934, 0.1162, 0.5822], ["O", 0.1672, 0.9891, 0.6606], ["Mg", 0.1374, 0.911, 0.0521], ["O", 0.8037, 0.8339, 0.1542], ["O", 0.9132, 0.2228, 0.4588], ["Mg", 0.9751, 0.3505, 0.5766], ["O", 0.818, 0.3175, 0.051], ["O", 0.7875, 0.0968, 0.0013], ["O", 0.5785, 0.3127, 0.6381], ["Zr", 0.6607, 0.2046, 0.0598], ["Zr", 0.5229, 0.1826, 0.7639], ["Mg", 0.8419, 0.9309, 0.0159], ["Mg", 0.783, 0.5385, 0.4289], ["O", 0.9641, 0.2165, 0.2292], ["O", 0.2264, 0.1156, 0.228], ["O", 0.3258, 0.5108, 0.5896], ["Zr", 0.048, 0.9478, 0.5188], ["O", 0.5359, 0.1653, 0.9411], ["Zr", 0.0352, 0.6158, 0.604], ["Zr", 0.7215, 0.4266, 0.7003], ["O", 0.6686, 0.4014, 0.3805], ["O", 0.0746, 0.4492, 0.6935], ["O", 0.9525, 0.0545, 0.6367], ["O", 0.4425, 0.5674, 0.8097], ["O", 0.3025, 0.9295, 0.1191], ["O", 0.4221, 0.081, 0.6419], ["O", 0.1697, 0.0871, 0.4462], ["O", 0.9948, 0.0041, 0.074], ["Zr", 0.2078, 0.4408, 0.1045], ["Mg", 0.5639, 0.4751, 0.2505], ["O", 0.5867, 0.7838, 0.7234], ["O", 0.7317, 0.9294, 0.6068], ["O", 0.7633, 0.7091, 0.4326], ["O", 0.6578, 0.9026, 0.3294], ["O", 0.508, 0.8228, 0.1279], ["Zr", 0.1101, 0.2197, 0.3308], ["O", 0.8713, 0.9287, 0.8397], ["Mg", 0.2325, 0.7734, 0.8119], ["Zr", 0.4479, 0.6268, 0.6387], ["O", 0.632, 0.3855, 0.8576], ["O", 0.2114, 0.546, 0.2569], ["Zr", 0.4612, 0.4391, 0.9416], ["O", 0.1149, 0.2823, 0.0548], ["O", 0.1966, 0.2378, 0.7261], ["O", 0.1467, 0.6033, 0.4661], ["O", 0.5909, 0.6456, 0.2464], ["Zr", 0.0318, 0.0013, 0.7989], ["O", 0.3556, 0.5546, 0.0559], ["O", 0.1302, 0.8874, 0.8847], ["Zr", 0.8162, 0.2864, 0.3285], ["O", 0.4379, 0.4552, 0.3721], ["Zr", 0.7433, 0.4683, 0.9878], ["O", 0.6731, 0.8359, 0.9478], ["O", 0.1445, 0.8724, 0.3743], ["O", 0.0468, 0.1554, 0.886], ["O", 0.905, 0.9722, 0.4107], ["O", 0.9669, 0.7009, 0.288], ["Zr", 0.2619, 0.1429, 0.5974], ["Zr", 0.225, 0.2366, 0.9118], ["Zr", 0.0424, 0.5129, 0.8659], ["Mg", 0.5272, 0.7191, 0.8732], ["O", 0.0034, 0.7888, 0.5787], ["Mg", 0.2597, 0.4065, 0.7152], ["O", 0.3064, 0.0833, 0.9395], ["O", 0.8531, 0.49, 0.8412], ["O", 0.3942, 0.3153, 0.8155], ["O", 0.8848, 0.4481, 0.3093], ["O", 0.5995, 0.597, 0.9787], ["Zr", 0.2599, 0.451, 0.4206], ["Zr", 0.5867, 0.0711, 0.3153], ["O", 0.3419, 0.7655, 0.6799], ["Zr", 0.5156, 0.7845, 0.3355], ["O", 0.3406, 0.2893, 0.5171], ["O", 0.3756, 0.7997, 0.9335]]}, "structure_after_r2scan": {"lattice_angstrom": [[11.004, -0.112, 0.122], [-0.112, 11.193, 0.1], [0.122, 0.1, 11.508]], "sites_fractional": [["O", 0.468, 0.214, 0.3312], ["O", 0.437, 0.9637, 0.3698], ["O", 0.2097, 0.428, 0.889], ["O", 0.694, 0.1137, 0.737], ["O", 0.8251, 0.2911, 0.651], ["O", 0.1584, 0.7537, 0.134], ["Zr", 0.2761, 0.9604, 0.2977], ["Zr", 0.835, 0.8345, 0.3223], ["Zr", 0.5221, 0.3159, 0.4658], ["O", 0.0965, 0.6563, 0.7846], ["Zr", 0.6634, 0.7277, 0.0898], ["O", 0.6683, 0.1681, 0.4497], ["O", 0.3353, 0.7595, 0.2945], ["Zr", 0.1367, 0.6994, 0.31], ["Zr", 0.9572, 0.1748, 0.0559], ["O", 0.1209, 0.338, 0.4683], ["Mg", 0.9381, 0.5608, 0.1775], ["Zr", 0.4487, 0.9842, 0.9975], ["O", 0.8879, 0.5179, 0.5682], ["O", 0.6356, 0.5646, 0.6183], ["Mg", 0.6824, 0.7564, 0.5751], ["Mg", 0.4495, 0.9047, 0.6697], ["Zr", 0.6933, 0.9319, 0.7839], ["O", 0.5071, 0.9812, 0.8167], ["O", 0.5899, 0.3886, 0.0881], ["O", 0.2348, 0.3323, 0.2669], ["Zr", 0.3397, 0.7328, 0.1085], ["O", 0.3477, 0.32, 0.0471], ["O", 0.5114, 0.0906, 0.143], ["O", 0.5101, 0.7501, 0.5065], ["Mg", 0.3626, 0.2193, 0.1919], ["O", 0.7953, 0.5936, 0.0922], ["O", 0.0517, 0.5194, 0.0478], ["O", 0.7154, 0.1795, 0.2251], ["Zr", 0.793, 0.117, 0.5801], ["O", 0.1689, 0.9801, 0.6598], ["Mg", 0.1399, 0.9172, 0.0519], ["O", 0.801, 0.8309, 0.1484], ["O", 0.9169, 0.2223, 0.4557], ["Mg", 0.9789, 0.348, 0.5775], ["O", 0.8224, 0.3214, 0.0406], ["O", 0.7871, 0.0973, 0.0071], ["O", 0.5807, 0.3118, 0.6366], ["Zr", 0.659, 0.2076, 0.0584], ["Zr", 0.5226, 0.1788, 0.7644], ["Mg", 0.8417, 0.9331, 0.0145], ["Mg", 0.7961, 0.5451, 0.421], ["O", 0.964, 0.2184, 0.2307], ["O", 0.2191, 0.1127, 0.2322], ["O", 0.3256, 0.5119, 0.5874], ["Zr", 0.0452, 0.9407, 0.523], ["O", 0.5441, 0.1547, 0.9381], ["Zr", 0.0401, 0.612, 0.6099], ["Zr", 0.7252, 0.4298, 0.6968], ["O", 0.673, 0.4068, 0.3794], ["O", 0.076, 0.445, 0.695], ["O", 0.9545, 0.0565, 0.6348], ["O", 0.4359, 0.5668, 0.8087], ["O", 0.3047, 0.9299, 0.1241], ["O", 0.4269, 0.0829, 0.635], ["O", 0.1713, 0.0821, 0.4499], ["O", 0.9931, 0.0039, 0.0847], ["Zr", 0.2079, 0.4375, 0.1076], ["Mg", 0.5682, 0.4737, 0.2482], ["O", 0.5921, 0.7813, 0.7255], ["O", 0.7288, 0.935, 0.6069], ["O", 0.7548, 0.7141, 0.4259], ["O", 0.6589, 0.909, 0.3227], ["O", 0.5062, 0.8253, 0.132], ["Zr", 0.1054, 0.2146, 0.3381], ["O", 0.8703, 0.93, 0.841], ["Mg", 0.2316, 0.7779, 0.8178], ["Zr", 0.4487, 0.6281, 0.6404], ["O", 0.6313, 0.3903, 0.8542], ["O", 0.2095, 0.5457, 0.2561], ["Zr", 0.458, 0.4422, 0.9392], ["O", 0.1159, 0.2819, 0.0535], ["O", 0.1994, 0.2271, 0.7289], ["O", 0.1456, 0.6004, 0.4669], ["O", 0.5873, 0.6468, 0.243], ["Zr", 0.0345, 0.0054, 0.7964], ["O", 0.3524, 0.5557, 0.0551], ["O", 0.1245, 0.8903, 0.8881], ["Zr", 0.8169, 0.2885, 0.3295], ["O", 0.4411, 0.4554, 0.3723], ["Zr", 0.7445, 0.4712, 0.9804], ["O", 0.658, 0.847, 0.9501], ["O", 0.1405, 0.8659, 0.3804], ["O", 0.0466, 0.152, 0.8925], ["O", 0.9073, 0.9682, 0.4113], ["O", 0.959, 0.6968, 0.2878], ["Zr", 0.2625, 0.1399, 0.5961], ["Zr", 0.2279, 0.2332, 0.9137], ["Zr", 0.0482, 0.5079, 0.866], ["Mg", 0.5177, 0.7197, 0.8711], ["O", 0.9942, 0.782, 0.5873], ["Mg", 0.2632, 0.4003, 0.7126], ["O", 0.3067, 0.0791, 0.9463], ["O", 0.8564, 0.4946, 0.8349], ["O", 0.397, 0.3095, 0.819], ["O", 0.8932, 0.4498, 0.3039], ["O", 0.5968, 0.5998, 0.9729], ["Zr", 0.2616, 0.4507, 0.4195], ["Zr", 0.5846, 0.0767, 0.3131], ["O", 0.344, 0.7658, 0.6881], ["Zr", 0.5177, 0.784, 0.3386], ["O", 0.3428, 0.2918, 0.5216], ["O", 0.3711, 0.7993, 0.9418]]}, "run_times": ["r²SCAN and HSE06 on the channel's crystal in our DFT code (8 atoms): 279 s on 16 vCPUs (AMD EPYC).", "melt, quench and vibrations of the glass with PET-MAD, 6 runs (108 atoms): 1,157 to 1,258 s each on 4 vCPUs (Intel Xeon).", "r²SCAN relaxation of the glass in our DFT code, 6 runs (108 atoms): 94 to 515 s each on 16 vCPUs (AMD EPYC, Intel Xeon).", "levels of the glass in our DFT code, once with HSE06 and twice with dielectric-dependent PBE0, 6 runs (108 atoms): 250 to 481 s each on 16 vCPUs (AMD EPYC).", "melt and quench of the insulator on the channel with PET-MAD, 10 runs (243 atoms): 586 to 1,120 s each on 16 vCPUs (Intel Xeon).", "r²SCAN relaxation of the stack in our DFT code, 10 runs (243 atoms): 229 to 443 s each on 16 vCPUs (AMD EPYC, Intel Xeon)."]}